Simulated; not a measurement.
{"formula": "AgOsCl2F6", "space_group": "Cmmm", "property": "orbital make-up of the electronic states", "method": {"name": "r²SCAN+rVV10, with Löwdin's projections of the states", "program": "our DFT code", "known_error": "In our tests on 61 crystals, our DFT code and VASP agreed within 0.05 eV on a centre and 1 point on a share nine times in ten, but another choice of orbitals often changes a share by 10 to 60% of itself, and typically moves a centre by 0.1 eV, or by 0.3 for an early metal's d and 0.7 for a metal's p."}, "notes": ["Our DFT code projects the states on free atoms' orbitals, made orthogonal by Löwdin's method, and our own script averages over energy, so counts and shares are approximate.", "A shell's centre is the mean energy of the middle 80% of its filled states, over all its element's atoms, and its marks are the means around their 10% and 90% points. Its count includes its share of the bonds, so a formally empty shell has one too.", "What a shell has below the lowest energy that is counted, as in the 2s bands of N, O and F, is left out, so its count can be short.", "Energies are from the valence-band top, and states are counted down to −12 eV. A shell may have gaps between its marks, so its centre is a mean and needn't be a level. Weight in a distant band can pull a mark far out, and the centre too.", "The shares of the highest filled and the lowest empty state are means over any states that are degenerate with them. Those within 0.3 eV can differ, since a flatter band nearby can outweigh that state.", "The rest of the states lies in shells that aren't named, such as most elements' outer s, or in no orbital, as between the atoms. Most metals' empty p shells aren't projected on, so their neighbours' counts and shares take in part of that weight.", "These states are calculated without spin–orbit coupling, which would split Os 5d.", "The remaining notes are on the crystal's structure and ground state.", "Without a U, the gap in r²SCAN+rVV10 of a compound with moments on an open d shell can be several times too narrow.", "With spin–orbit coupling a gap in r²SCAN+rVV10 is usually too narrow, so it needn't be nearer the real one than the gap without.", "The magnetic orders were compared without spin–orbit coupling, which is strong on Os, and can change which is lowest.", "r²SCAN+rVV10 can choose the wrong magnetic order, or give one to a crystal that really has none."], "caution": "The crystal's structure or ground state is in some doubt; see the notes after the results.", "structure": {"cell": {"a": 7.266, "b": 8.396, "c": 6.253}, "sites": [["Ag", "2a", 0, 0, 0], ["Os", "2b", 0.5, 0, 0], ["Cl", "4j", 0, 0.1191, 0.5], ["F", "4i", 0, 0.2743, 0], ["F", "8o", 0.3115, 0, 0.2069]], "relaxed_in": "r²SCAN+rVV10", "starting_structure": "a calculated one from the Alexandria database"}, "values": {"filled_shells": {"Ag 4d": {"electrons_per_atom": 9.9, "centre_eV": -0.96, "lower_mark_eV": -2.2, "upper_mark_eV": -0.4}, "Os 5d": {"electrons_per_atom": 5.0, "centre_eV": -4.71, "lower_mark_eV": -7.4, "upper_mark_eV": -0.4}, "Cl 3p": {"electrons_per_atom": 4.8, "centre_eV": -2.65, "lower_mark_eV": -5.5, "upper_mark_eV": -0.5}, "F 2p": {"electrons_per_atom": 5.5, "centre_eV": -4.51, "lower_mark_eV": -6.9, "upper_mark_eV": -2.7}}, "shares_within_0.3_eV_of_the_valence_band_top_percent": {"Ag 4d": 45, "F 2p": 27, "Os 5d": 22, "Cl 3p": 3, "the rest": 2}, "shares_within_0.3_eV_of_the_conduction_band_bottom_percent": {"Os 5d": 69, "F 2p": 27, "Ag 4d": 1, "the rest": 3}, "shares_of_the_highest_filled_state_percent": {"Ag 4d": 48, "F 2p": 30, "Os 5d": 21, "the rest": 1}, "shares_of_the_lowest_empty_state_percent": {"Os 5d": 67, "F 2p": 22, "Ag 4d": 2, "the rest": 9}, "other_spins_edge_below_the_valence_band_top_eV": 0.24, "other_spins_edge_above_the_conduction_band_bottom_eV": 0.92, "top_and_bottom_have_opposite_spins": true}, "ground_state": {"method": "r²SCAN+rVV10", "program": "our DFT code", "energy_above_hull_meV_per_atom": 47, "magnetic_order": "ferromagnetic", "kind_of_order_is_decided_in_this_method": false}, "notes_on_the_results": {"notes": ["The remaining notes are on the crystal's structure and ground state.", "The crystal's relaxation began in space group Pmmn with 20 atoms in the primitive cell, and ended within 0.03 Å of the higher symmetry of space group Cmmm.", "The magnetic order is undecided, since the lowest states are too close to rank with confidence.", "The gap depends on the order: in r²SCAN+rVV10 and on the same k-points, another state, with opposed spins and no net moment, has a gap that is 0.06 eV wider."]}, "run_times": {"this_property": ["Our DFT code, r²SCAN+rVV10 single point with density of states (20 atoms, 48 k-points, 504-point k-mesh for the density of states, spin-polarised): 89 s on 16 vCPUs (Intel Xeon)."]}}